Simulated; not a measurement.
{"subject": "A step of wet etching: the Si–N bond of Si(OH)₃–NH₂, attacked in water by HF, with 4 further water molecules", "context": "The cluster is a free molecule that stands for one site of silicon nitride, with no lattice to hold it. The etchant is met in dilute HF. Clusters and etchants are crossed systematically, so this needn't be a workable etch, and one step's rate isn't a film's etch rate.", "cluster_smiles": "O[Si:1](O)(O)[NH2:2]", "etchant_smiles": "[FH:3]", "numbered_atoms": "1 is the centre, 2 leaves it, and 3 or an atom like it attacks. Protons on N, O, S and halogens are free to move, so the names are of the starting forms.", "total_charge": 0, "method": {"search": "A learned potential (OrbMol-v2), with a correction for the solvent that we fitted to DFT, searched at random for the complexes, intermediates and saddles, with protons passing directly or by way of the other molecules. It kept only paths on which the named etchant breaks the named bond, though a water may bind the centre too, and which leave the cluster's other bonds whole. So an attack by another of the molecules, on another bond or on a capping group may be faster. Most of that search ran on a quicker network that we taught to copy the potential, which then refined the lowest. All structures are closed shells, so no path by way of radicals, or of the solid's own electrons and holes, was searched.", "structures_and_vibrations": "B3LYP-D4 in PySCF, in a C-PCM continuum of water with SMD's radii (but at least 2 Å for metals), then converged the lowest candidates, followed each saddle downhill to both its ends by relaxations in short steps, and gave the vibrations, by differences of its forces. Its basis is def2-SVP on H to F, and def2-TZVP on heavier atoms without the main groups' f functions, with diffuse functions on N, chalcogens and halogens. Every structure, vibration and energy here is from DFT or beyond. ", "energies": "Final energies are single points by PySCF, in the def2-TZVPD basis with density fitting, in SMD's continuum of water at 25 °C, with SMD18's radii for Br and I and at least 2 Å for each metal. Elements past Kr have def2's scalar-relativistic core potentials, and there is no other relativity, no spin–orbit coupling and no counterpoise correction. The second continuum is C-PCM, with 1.2 times the van der Waals radii (1.32 Å for H, and at least 2.4 Å for metals) and no surface tensions. The values in a vacuum are on the same structures. There most ions with two or more negative charges don't bind their last electrons, which only the basis holds in. CCSD(T) is a composite estimate of its basis limit in a vacuum, with ωB97M-V's solvation energy added: Hartree–Fock in quadruple zeta, MP2's correlation extrapolated from triple and quadruple zeta (both by PySCF), and Psi4's DLPNO-CCSD(T) less its local MP2 in triple zeta, with its normal cut-offs, but for a tight one on pairs and looser ones on triples. The bases are jun-cc-pV(n+d)Z for H, B to F and Al to Cl, cc-pwCVnZ for the d block, and aug-cc-pwCVnZ less its highest diffuse shell for the heavier p block, with core potentials from Cu on. The d block's outer cores and the heavier p block's d shells are correlated, and other cores are frozen. On 14 small reactions of ours, the local approximation was 0.014 eV (0.6% of their mean size) from canonical CCSD(T) on average, and at most 0.04 eV (3%), and bound every complex a little too weakly. ωB97M-V was repeated in def2-QZVPPD, as a check of the basis. Psi4 repeated ωB97M-V as a second code, with PCMSolver's IEF-PCM on the same spheres, in the median of five tilings. It began from PySCF's orbitals in a small basis, and took from PySCF SMD's surface tensions and any core potentials' integrals.", "charges_and_bond_orders": "Charges, Wiberg's bond orders (both in intrinsic atomic orbitals) and frontier levels are ωB97M-V's in SMD. Atoms are numbered by their lines in that point's own structure, and angles are in degrees.", "free_energies": "A free energy adds to each method's energy the zero-point and thermal terms of a rigid rotor and harmonic oscillator, with Grimme's free-rotor entropy for soft modes, at 1 mol/L. Each state is the lowest arrangement that was found for it, with no symmetry number or entropy of conformers, so values are for one bond. Changes of conformer and of hydrogen bonds, the moves of protons away from an intermediate's centre or within the reactants' and products' complexes, and a metal's uptake of water are all taken to be fast.", "barriers_and_rates": "The barrier is the largest rise in free energy along the path, from the separate reactants, their complex, or any intermediate that is reached before that rise's top. B3LYP-D4, with estimated thermal terms, judges which minima off the path are so reached. But where such a minimum seemed deep enough to raise the barrier, and its way in lay within about 30 kJ/mol of that top, ωB97M-V at 25 °C settles it for all methods. Every method's barrier is along the path that is lowest by ωB97M-V, which needn't be its own lowest. Rates are Eyring's, with no tunnelling or recrossing. The continuum is that of pure water at 25 °C at every temperature, which is a rough stand-in for a hot or concentrated bath, and its own entropy is counted in the energy. Bringing molecules together costs a gas's entropy here, so a barrier from the separate reactants probably grows too fast with temperature, by roughly 15 kJ/mol in 100 K, and these rates give no reliable activation energy."}, "known_errors": "These calculations missed their check against measurements, in every method. On 31 measured rates of molecules in water, ωB97M-V's barriers are 13 kJ/mol (17%) off on average, which is over a hundredfold in rate. It orders 49 of 53 clearly different pairs of molecules' rates rightly, but its differences are about as far off as the measured ones are large. Against 19 etch rates of Si, Ge and their compounds, each taken as one site's barrier, it's 27 kJ/mol (30%) off, and orders only 16 of 21 clear pairs rightly, so it doesn't predict selectivities. Its 22 activation energies are 30 kJ/mol (51%) too low on average. No molecule tested an oxidation, fluoride's attack on Si, or any bond of Si or Ge but Si–O, and nothing tested HfO₂, ZrO₂, a low-k film or any III–V compound but AlN. For Si–N bonds, ωB97M-V's barriers are 38 kJ/mol (40%) too low on average against six etch rates of silicon nitride, and they wrongly make it faster than silica in dilute HF. In our own tests, three new searches in place of the one, with an earlier and less thorough way of following them up, moved 102 barriers by 4 kJ/mol (6%) on average, 13 of them by over 10, and by at most 26. Converging and vibrating the structures again in a triple-zeta basis on every atom moved 21 smaller cases' barriers by 1.2 kJ/mol (1.4%) on average, and by at most 4. The forces leave out the grid's response. Adding it, on a finer grid, moved 34 structures' free energies by 0.3 kJ/mol on average (0.4% of a typical barrier), and by at most 3.", "separate_reactants": {"about": "The zero of every level is the cluster alone at 1 mol/L, and the etchant together with its waters at 1 mol/L, each in the continuum.", "cluster": {"centre": "Si2", "centre's_charge": 1.91, "centre's_neighbours": [{"atoms": "Si2–N1", "group": "NH₂, which leaves", "length_ang": 1.694, "bond_order": 0.83, "charge": -1.07, "hydrogen_bonds_accepted": 0}, {"atoms": "Si2–O3", "group": "OH", "length_ang": 1.649, "bond_order": 0.73, "charge": -0.92, "hydrogen_bonds_accepted": 0, "angle_from_the_leaving_atom": 118}, {"atoms": "Si2–O4", "group": "OH", "length_ang": 1.646, "bond_order": 0.74, "charge": -0.92, "hydrogen_bonds_accepted": 0, "angle_from_the_leaving_atom": 104}, {"atoms": "Si2–O5", "group": "OH", "length_ang": 1.644, "bond_order": 0.73, "charge": -0.92, "hydrogen_bonds_accepted": 0, "angle_from_the_leaving_atom": 111}], "highest_filled_eV": -10.012, "lowest_empty_eV": 0.642}, "etchant_with_its_waters": {"molecules": "HF + 4 H₂O", "highest_filled_eV": -11.544, "imaginary_modes_counted_as_real_per_cm": ["13i"]}}, "mechanism": "associative: the centre takes a new group, and the bond breaks afterwards", "lowest_path_found": [{"point": "the reactants' complex", "molecules": "SiH₆NO₃⁺ + F⁻ + 4 H₂O", "free_energy_at_25_C_kJ_per_mol": {"ωB97M-V": 2.4, "PBE0-D3(BJ)": -5.8, "r²SCAN-D4": -11.3, "LC-ωPBE-D3(BJ)": 0.4, "CCSD(T)": 6.1, "ωB97M-V in C-PCM": 3.3}, "energy_without_thermal_terms_by_ωB97M-V_kJ_per_mol": -69.4, "centre": "Si2", "centre's_charge": 1.94, "centre's_neighbours": [{"atoms": "Si2–N5", "group": "NH₃, which leaves", "length_ang": 1.838, "bond_order": 0.52, "charge": -0.82, "hydrogen_bonds_accepted": 0}, {"atoms": "Si2–O1", "group": "OH", "length_ang": 1.617, "bond_order": 0.79, "charge": -0.93, "hydrogen_bonds_accepted": 1, "angle_from_the_leaving_atom": 104}, {"atoms": "Si2–O3", "group": "OH", "length_ang": 1.606, "bond_order": 0.84, "charge": -0.93, "hydrogen_bonds_accepted": 0, "angle_from_the_leaving_atom": 107}, {"atoms": "Si2–O4", "group": "OH", "length_ang": 1.612, "bond_order": 0.82, "charge": -0.93, "hydrogen_bonds_accepted": 0, "angle_from_the_leaving_atom": 105}]}, {"point": "saddle 1", "what": "Between the two ends of its descents, Si2–F6 forms.", "unstable_mode_per_cm": "124i", "that_mode_mostly_changes": ["Si2–F6"], "free_energy_at_25_C_kJ_per_mol": {"ωB97M-V": 10.1, "PBE0-D3(BJ)": 13.1, "r²SCAN-D4": 0.4, "LC-ωPBE-D3(BJ)": 14.3, "CCSD(T)": 15.8, "ωB97M-V in C-PCM": 14.4}, "energy_without_thermal_terms_by_ωB97M-V_kJ_per_mol": -62.5, "centre": "Si2", "centre's_charge": 1.9, "centre's_neighbours": [{"atoms": "Si2–N5", "group": "NH₃, which leaves", "length_ang": 1.873, "bond_order": 0.49, "charge": -0.78, "hydrogen_bonds_accepted": 0}, {"atoms": "Si2–O1", "group": "OH", "length_ang": 1.618, "bond_order": 0.79, "charge": -0.94, "hydrogen_bonds_accepted": 0, "angle_from_the_leaving_atom": 98}, {"atoms": "Si2–O3", "group": "OH", "length_ang": 1.624, "bond_order": 0.79, "charge": -0.93, "hydrogen_bonds_accepted": 0, "angle_from_the_leaving_atom": 95}, {"atoms": "Si2–O4", "group": "OH", "length_ang": 1.623, "bond_order": 0.79, "charge": -0.93, "hydrogen_bonds_accepted": 0, "angle_from_the_leaving_atom": 95}, {"atoms": "Si2–F6", "group": "F", "length_ang": 2.407, "bond_order": 0.16, "charge": -0.64, "hydrogen_bonds_accepted": 3, "angle_from_the_leaving_atom": 177}]}, {"point": "intermediate 1", "what": "an adduct", "molecules": "SiH₆NO₃F + 4 H₂O", "free_energy_at_25_C_kJ_per_mol": {"ωB97M-V": -42.5, "PBE0-D3(BJ)": -38.5, "r²SCAN-D4": -45.5, "LC-ωPBE-D3(BJ)": -37.6, "CCSD(T)": -43.3, "ωB97M-V in C-PCM": -41.3}, "energy_without_thermal_terms_by_ωB97M-V_kJ_per_mol": -125.4, "centre": "Si2", "centre's_charge": 1.91, "centre's_neighbours": [{"atoms": "Si2–N5", "group": "NH₃, which leaves", "length_ang": 1.937, "bond_order": 0.44, "charge": -0.77, "hydrogen_bonds_accepted": 0}, {"atoms": "Si2–O1", "group": "OH", "length_ang": 1.677, "bond_order": 0.68, "charge": -0.89, "hydrogen_bonds_accepted": 1, "angle_from_the_leaving_atom": 88}, {"atoms": "Si2–O3", "group": "OH", "length_ang": 1.676, "bond_order": 0.68, "charge": -0.89, "hydrogen_bonds_accepted": 1, "angle_from_the_leaving_atom": 87}, {"atoms": "Si2–O4", "group": "OH", "length_ang": 1.668, "bond_order": 0.71, "charge": -0.92, "hydrogen_bonds_accepted": 0, "angle_from_the_leaving_atom": 87}, {"atoms": "Si2–F6", "group": "F", "length_ang": 1.712, "bond_order": 0.51, "charge": -0.65, "hydrogen_bonds_accepted": 0, "angle_from_the_leaving_atom": 180}]}, {"point": "saddle 2", "what": "Between the two ends of its descents, Si2–N5 breaks.", "unstable_mode_per_cm": "94i", "that_mode_mostly_changes": ["Si2–N5"], "free_energy_at_25_C_kJ_per_mol": {"ωB97M-V": -26.8, "PBE0-D3(BJ)": -18.9, "r²SCAN-D4": -29.7, "LC-ωPBE-D3(BJ)": -14.8, "CCSD(T)": -28.0, "ωB97M-V in C-PCM": -28.5}, "energy_without_thermal_terms_by_ωB97M-V_kJ_per_mol": -94.6, "centre": "Si2", "centre's_charge": 1.96, "centre's_neighbours": [{"atoms": "Si2–N5", "group": "NH₃, which leaves", "length_ang": 2.74, "bond_order": 0.12, "charge": -0.84, "hydrogen_bonds_accepted": 0}, {"atoms": "Si2–O1", "group": "OH", "length_ang": 1.631, "bond_order": 0.75, "charge": -0.91, "hydrogen_bonds_accepted": 1, "angle_from_the_leaving_atom": 82}, {"atoms": "Si2–O3", "group": "OH", "length_ang": 1.622, "bond_order": 0.78, "charge": -0.94, "hydrogen_bonds_accepted": 0, "angle_from_the_leaving_atom": 81}, {"atoms": "Si2–O4", "group": "OH", "length_ang": 1.64, "bond_order": 0.75, "charge": -0.91, "hydrogen_bonds_accepted": 0, "angle_from_the_leaving_atom": 78}, {"atoms": "Si2–F6", "group": "F", "length_ang": 1.63, "bond_order": 0.58, "charge": -0.61, "hydrogen_bonds_accepted": 0, "angle_from_the_leaving_atom": 176}]}, {"point": "the products' complex", "molecules": "SiH₂O₃F⁻ + NH₄⁺ + 4 H₂O", "free_energy_at_25_C_kJ_per_mol": {"ωB97M-V": -43.7, "PBE0-D3(BJ)": -46.9, "r²SCAN-D4": -55.0, "LC-ωPBE-D3(BJ)": -39.1, "CCSD(T)": -43.2, "ωB97M-V in C-PCM": -42.5}, "energy_without_thermal_terms_by_ωB97M-V_kJ_per_mol": -116.5, "centre": "Si2", "centre's_charge": 1.93, "centre's_neighbours": [{"atoms": "Si2–N5", "group": "NH₄, which leaves", "length_ang": 4.221, "bond_order": 0, "charge": -0.62, "hydrogen_bonds_accepted": 0}, {"atoms": "Si2–O1", "group": "OH", "length_ang": 1.647, "bond_order": 0.71, "charge": -0.92, "hydrogen_bonds_accepted": 1}, {"atoms": "Si2–O3", "group": "OH", "length_ang": 1.649, "bond_order": 0.72, "charge": -0.93, "hydrogen_bonds_accepted": 0}, {"atoms": "Si2–O4", "group": "O", "length_ang": 1.575, "bond_order": 1.0, "charge": -1.09, "hydrogen_bonds_accepted": 2}, {"atoms": "Si2–F6", "group": "F", "length_ang": 1.636, "bond_order": 0.58, "charge": -0.61, "hydrogen_bonds_accepted": 0}]}], "barrier": {"at_25_C_kJ_per_mol": {"ωB97M-V": 15.7, "PBE0-D3(BJ)": 19.5, "r²SCAN-D4": 15.8, "LC-ωPBE-D3(BJ)": 22.8, "CCSD(T)": 15.8, "ωB97M-V in C-PCM": 14.4}, "range_over_the_methods_kJ_per_mol": 8.4, "that_range_as_percent_of_ωB97M-V's_barrier": 54, "by_ωB97M-V_it_runs": "from intermediate 1 to saddle 2", "its_parts_by_ωB97M-V_kJ_per_mol": {"energy_in_a_vacuum": 52.6, "the_continuum": -21.8, "zero_point_energy": -12.2, "thermal_enthalpy": 2.6, "minus_T_times_entropy": -5.5}, "the_same_rise_by_the_structures'_B3LYP-D4_kJ_per_mol": 10.0, "the_same_rise_in_repeats_kJ_per_mol": {"ωB97M-V/def2-QZVPPD": 13.6, "ωB97M-V by Psi4": 16.0}}, "rates": [{"celsius": 25, "barrier_by_ωB97M-V_kJ_per_mol": 15.7, "log10_of_the_rate_per_second_with_1_mol_per_L_of_etchant": {"ωB97M-V": 10.0, "PBE0-D3(BJ)": 9.4, "r²SCAN-D4": 10.0, "LC-ωPBE-D3(BJ)": 8.8, "CCSD(T)": 10.0, "ωB97M-V in C-PCM": 10.3}}, {"celsius": 80, "barrier_by_ωB97M-V_kJ_per_mol": 20.6, "log10_of_the_rate_per_second_with_1_mol_per_L_of_etchant": {"ωB97M-V": 9.8, "PBE0-D3(BJ)": 9.4, "r²SCAN-D4": 10.7, "LC-ωPBE-D3(BJ)": 9.2, "CCSD(T)": 9.0, "ωB97M-V in C-PCM": 9.2}}], "net_reaction": {"about": "That bond's reaction with the neutral reagent, between separate molecules in the continuum with no explicit water, each at 1 mol/L but for water, which is pure. Against eight measured equilibria, ωB97M-V's net reactions are 28 kJ/mol (109%) too favourable for the four in which HF replaces a borate's OH, and 6 (47%) off on average for the rest. Against the NBS tables (Wagman et al., J. Phys. Chem. Ref. Data 11, Suppl. 2, 1982), ωB97M-V in SMD hydrates a lone HF 14 kJ/mol (43%) too weakly, and a water 4 kJ/mol (16%) too strongly, which by itself makes the side with HF too high.", "smiles": "F + N[Si](O)(O)O >> N + O[Si](O)(O)F", "free_energy_at_25_C_kJ_per_mol": {"ωB97M-V": -78.5, "PBE0-D3(BJ)": -75.1, "r²SCAN-D4": -83.5, "LC-ωPBE-D3(BJ)": -74.2, "CCSD(T)": -80.0, "ωB97M-V in C-PCM": -81.8}, "energy_without_thermal_terms_by_ωB97M-V_kJ_per_mol": -76.3}, "starts_in_the_search": 9989, "series": ["Si–NH₂, with NH₂ or OH on the centre, in which what changes is the number of OH groups on the centre", "Si(OH)₃ bound to N, in which what changes is the group that leaves", "M(OH)₃–NH₂, in which what changes is the element M", "Si(OH)₃–NH₂ with each etchant"], "structures_ang": {"the separate cluster": ["N -0.417 1.092 0.897", "Si 0.075 -0.104 -0.197", "O 1.586 -0.743 -0.027", "O -1.065 -1.280 -0.042", "O 0.206 0.508 -1.717", "H -0.840 0.843 1.788", "H 0.068 1.985 0.951", "H 1.810 -1.150 0.822", "H -0.874 -2.156 -0.409", "H -0.549 1.004 -2.066"], "the reactants' complex": ["O -0.762 0.035 -0.623", "Si 0.775 0.515 -0.477", "O 1.696 0.126 -1.734", "O 0.990 2.066 -0.094", "N 1.416 -0.427 0.965", "F -2.240 0.815 1.202", "O -1.064 3.145 1.173", "O -0.534 -0.117 2.961", "O -1.333 -2.217 -2.133", "O 1.264 -2.154 -2.972", "H -1.436 0.325 0.103", "H 1.580 -0.756 -2.204", "H 0.261 2.544 0.407", "H 1.489 -1.436 0.776", "H 0.772 -0.321 1.794", "H -1.608 2.314 1.259", "H -0.862 3.417 2.081", "H 2.351 -0.116 1.259", "H -0.342 0.578 3.607", "H -1.255 0.253 2.383", "H -1.242 -1.398 -1.593", "H -1.972 -1.994 -2.826", "H 0.313 -2.297 -2.732", "H 1.743 -2.903 -2.584"], "saddle 1": ["O -1.001 0.427 -1.507", "Si 0.491 -0.158 -1.283", "O 0.670 -1.635 -0.632", "O 1.712 0.911 -1.255", "N 0.818 -0.711 -3.042", "F 0.189 0.528 1.004", "O -3.123 -0.233 -0.047", "O 1.912 2.444 0.999", "O 0.586 -1.784 2.090", "O -2.114 1.047 2.118", "H -1.771 0.151 -0.933", "H 0.660 -1.776 0.347", "H 1.863 1.500 -0.476", "H 0.728 0.062 -3.713", "H 1.761 -1.097 -3.165", "H -1.207 0.879 1.749", "H -3.176 -1.187 0.119", "H -2.879 0.170 0.826", "H 1.233 1.759 1.235", "H 2.688 2.238 1.542", "H 0.470 -0.817 1.906", "H 1.464 -1.868 2.491", "H -2.133 0.587 2.971", "H 0.159 -1.438 -3.345"], "intermediate 1": ["O 0.815 0.568 -1.692", "Si 1.329 1.433 -0.351", "O 1.334 0.704 1.159", "O 1.607 3.073 -0.477", "N -0.528 1.882 -0.032", "F 2.971 1.039 -0.632", "O -0.920 -1.641 -1.604", "O -0.537 -1.125 2.121", "O 0.339 -3.097 0.414", "O -2.459 -0.401 0.252", "H -0.463 -2.240 -0.968", "H 2.191 0.329 1.412", "H 2.529 3.308 -0.655", "H -0.908 2.435 -0.806", "H -0.629 2.459 0.809", "H -2.054 -0.913 -0.496", "H -0.321 -0.866 -1.678", "H -1.161 1.076 0.087", "H 0.031 -2.466 1.113", "H 0.118 -0.445 1.845", "H 1.541 0.200 -2.217", "H -0.066 -3.947 0.642", "H -3.419 -0.476 0.154", "H -1.339 -0.893 1.602"], "saddle 2": ["O -1.284 -0.811 0.538", "Si -0.532 -0.572 1.966", "O 0.427 0.732 2.082", "O -0.093 -1.895 2.830", "N 1.633 -1.478 0.553", "F -1.807 -0.121 2.878", "O -2.343 1.524 -0.567", "O -0.053 1.429 -2.035", "O 1.793 1.681 -0.023", "O -0.237 -1.316 -1.889", "H -0.807 -1.088 -0.289", "H 0.960 1.045 1.301", "H 0.683 -2.359 2.485", "H 2.491 -1.460 1.110", "H 1.768 -0.805 -0.203", "H -2.118 0.668 -0.138", "H -3.176 1.361 -1.035", "H 1.587 -2.400 0.113", "H -0.933 1.588 -1.606", "H -0.030 1.985 -2.828", "H 1.165 1.662 -0.786", "H 1.993 2.619 0.117", "H -0.131 -0.361 -2.114", "H -0.955 -1.629 -2.460"], "the products' complex": ["O -1.624 0.401 0.566", "Si -0.678 1.569 1.239", "O -0.598 1.090 2.815", "O 0.690 1.859 0.514", "N 0.630 -1.996 -0.602", "F -1.598 2.921 1.253", "O 0.731 1.973 -2.120", "O -1.303 -2.186 1.512", "O -0.982 -0.102 -2.030", "O 2.450 -0.100 0.379", "H -1.489 0.227 -0.401", "H -0.054 1.620 3.414", "H 2.782 -0.276 1.271", "H 1.045 -2.830 -1.028", "H -0.015 -2.264 0.170", "H 1.626 1.731 -2.401", "H 0.759 1.976 -1.113", "H 0.080 -1.465 -1.304", "H -2.097 -2.708 1.324", "H -1.538 -1.262 1.261", "H -1.629 -0.132 -2.750", "H -0.369 0.656 -2.228", "H 1.802 0.664 0.481", "H 1.379 -1.366 -0.221"]}, "run_times": ["search by a learned potential (OrbMol-v2) plus a model of solvation (24 atoms): 518 s on 32 vCPUs (AMD EPYC).", "convergence of saddles, with the descents to their ends, by B3LYP-D4 in C-PCM water, in PySCF, 2 runs (24 atoms): 435 to 733 s each on 8 vCPUs (AMD EPYC).", "relaxation of the lowest candidates by B3LYP-D4 in C-PCM water, in PySCF, 3 runs (24 atoms): 422 to 448 s each on 8 vCPUs (AMD EPYC).", "vibrations by B3LYP-D4 in C-PCM water, in PySCF, 5 runs (24 atoms): 464 to 544 s each on 16 vCPUs (AMD EPYC, Intel Xeon).", "search by a learned potential (OrbMol-v2) plus a model of solvation, 4 runs (2 to 10 atoms): 11 to 237 s each on 4 vCPUs (AMD EPYC).", "relaxation of the lowest candidates by B3LYP-D4 in C-PCM water, in PySCF, 5 runs (2 to 14 atoms): 12 to 144 s each on 4 vCPUs (AMD EPYC, Intel Xeon).", "vibrations by B3LYP-D4 in C-PCM water, in PySCF, 5 runs (2 to 14 atoms): 7 to 233 s each on 4 vCPUs (AMD EPYC).", "search by a learned potential (OrbMol-v2) plus a model of solvation (14 atoms): 386 s on 16 vCPUs (AMD EPYC).", "def2-TZVPD single points in PySCF, in four functionals in SMD water, and in ωB97M-V also in C-PCM and a vacuum, 10 runs (2 to 24 atoms): 11 to 629 s each on 4 vCPUs (AMD EPYC, Intel Xeon).", "ωB97M-V/def2-QZVPPD single point in SMD water, in PySCF, 5 runs (24 atoms): 327 to 365 s each on 8 vCPUs (AMD EPYC, Intel Xeon).", "ωB97M-V/def2-QZVPPD single point in SMD water, in PySCF, 2 runs (10 to 14 atoms): 51 to 96 s each on 4 vCPUs (AMD EPYC)."]}